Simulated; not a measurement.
{"formula": "C8HN4O2Rb", "space_group": "P2_1/c", "property": "surface energy and band edges", "of": {"face": "(1 0 0)", "termination": "OH, with RbCN2 at 0.44 Å beneath it as cut"}, "method": {"name": "r²SCAN+rVV10 on a slab, with HSE06 for the band edges that are marked so", "program": "dft", "known_error": "In our tests on ten faces, ionisation energies were on average 0.4 eV off in HSE06 and 0.8 in r²SCAN, and up to 1.1 and 1.7 too low (MgO), and seven faces' affinities 0.3 and 0.4 eV off on average, and up to 0.9 and 1.2; the surface energy is untested."}, "notes": ["The cut breaks 3.9 Rb–N (3.06 to 3.07 Å) and 1.9 Rb–O (2.91 Å) bonds per nm², besides 1.9 H···O (2.19 Å) hydrogen bonds, for the two new faces together.", "The slab is bare and stoichiometric. A learned potential (PET-OMat) chose its cut and starting positions, from which r²SCAN+rVV10 relaxed it, with its middle held. A reconstruction may have been missed.", "The remaining notes are on the crystal's structure and ground state.", "The gap in r²SCAN+rVV10 is typically 20 to 30% too narrow, by our tests."], "structure": {"cell": {"a": 4.106, "b": 9.547, "c": 21.549, "beta": 96.1}, "sites": [["Rb", "4e", 0.1523, 0.11, 0.402], ["C", "4e", 0.1652, 0.1176, 0.2204], ["C", "4e", 0.275, 0.5157, 0.4375], ["C", "4e", 0.317, 0.2076, 0.6564], ["C", "4e", 0.3338, 0.7381, 0.9576], ["C", "4e", 0.3381, 0.0523, 0.1724], ["C", "4e", 0.3739, 0.5925, 0.6694], ["C", "4e", 0.396, 0.6464, 0.4198], ["C", "4e", 0.4336, 0.1551, 0.1324], ["O", "4e", 0.0452, 0.0616, 0.2635], ["O", "4e", 0.3615, 0.092, 0.6352], ["N", "4e", 0.1539, 0.2384, 0.7069], ["N", "4e", 0.1742, 0.093, 0.9498], ["N", "4e", 0.2727, 0.6485, 0.9909], ["N", "4e", 0.3965, 0.7137, 0.6679], ["H", "4e", 0.0626, 0.1625, 0.7333]], "relaxed_in": "r²SCAN+rVV10", "starting_structure": "a measured one from the Crystallography Open Database", "slab": {"atoms": 320, "thickness_A": 20.4, "surface_cell": {"a": 9.55, "b": 21.55, "gamma": 90.0}}}, "values": {"surface_energy_J_per_m2": 0.19, "ionisation_energy_eV": 5.56, "electron_affinity_eV": 3.97, "ionisation_energy_hse06_eV": 5.88, "electron_affinity_hse06_eV": 3.67, "gap_at_face_eV": 1.59, "tensile_surface_stress_averaged_over_directions_N_per_m": 0.1, "outer_atoms_move_out_from_slab_middle_A": {"H": -0.04, "O": 0.05}}, "ground_state": {"method": "r²SCAN+rVV10", "program": "dft", "energy_above_hull_meV_per_atom": 286, "magnetic_order": "none"}, "notes_on_the_results": {"notes": ["Another cut of this face gives 0.22 J/m²."]}, "run_times": {"this_property": ["The learned potential PET-OMat, first guess at the structure, which DFT may not use (64 atoms): 17 s on 4 vCPUs (Intel Xeon).", "The learned potential PET-OMat, screening and relaxations of candidate slabs, 6 runs: from 11 s (at most 128 atoms) to 40 min (at most 200 atoms, 7 faces) on 16 vCPUs (AMD EPYC), summing to 86 min.", "r²SCAN+rVV10 relaxation in a fixed cell, 8 runs (cell with vacuum): from 61 s (64 atoms, 8 k-points, 19 steps) to 4.8 min (192 atoms, 2 k-points, 24 steps) on 16 vCPUs, summing to 22 min.", "r²SCAN+rVV10 single point, 15 runs: from 8 s (64 atoms, 6 k-points, cell with vacuum) to 3.2 min (320 atoms, 3 k-points, cell with vacuum) on 16 vCPUs, summing to 13 min.", "r²SCAN+rVV10 single point with band energies, 6 runs: from 8 s (64 atoms, 18 k-points, bands at 1 k-point) to 4.1 min (320 atoms, 3 k-points, bands at 9 k-points, cell with vacuum) on 16 vCPUs (AMD EPYC), summing to 13 min.", "HSE06 single point with band energies (64 atoms, 15 k-points, bands at 1 k-point): 82 s on 32 vCPUs (Intel Xeon).", "HSE06 single point, 4 runs (cell with vacuum): from 52 s (64 atoms, 6 k-points) to 11 min (192 atoms, 2 k-points) on 16 vCPUs, summing to 28 min.", "Together these used 44 vCPU-hours.", "These runs were for 4 cuts of its faces together."]}}